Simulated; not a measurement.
{"property": "adsorption energy beyond DFT", "adsorbate": "SiH3(NMe2)", "adsorbate_name": "(dimethylamino)silane", "adsorbate_formula": "C2H9NSi", "surface": "bare Mo(110)", "series": ["Adsorption of the dimethylaminosilanes on bare Mo(110), changing the number of amino groups", "Adsorption of the monoaminosilanes on bare Mo(110), changing the amino group", "Adsorption of SiH3(NMe2) on the close-packed faces of bare metals, changing the metal", "Adsorption of SiH3(NMe2) on the metals, nitrides and oxides that meet in selective deposition, changing the surface"], "definition": "The energy of the slab with one adsorbate, less those of the relaxed clean slab and the free adsorbate, so that a negative one means binding. It has no zero-point, thermal or spin–orbit term.", "slab": "The slab was cut from the bulk crystal, with 4 atomic layers. The lowest 2 are held at the bulk's places. Its cell has 64 Mo, and one adsorbate on one side, which is 0.89 per nm².", "structures": "A value beyond DFT is from single points on r²SCAN+rVV10's lattice and structures, and not at its own minimum. The structure with the adsorbate is the lowest found in which it stays whole, from poses that learned potentials proposed. Its Si is bonded to 2 Mo of the surface; 2 of its H are each bonded to 1 Mo of the surface; its N is bonded to 1 Mo of the surface.", "methods": {"RPA": "Exact exchange and the RPA's correlation on PBEsol's orbitals, with PAW, cutoffs of 570 eV for the orbitals and 200 eV for the response, and the DFT code's own corrections for that cutoff and for the mesh. It takes the whole slab, without spin, in a cell 24 Å high, with a shifted 2×2 mesh, and the free adsorbate in a box. The slab has Fermi–Dirac smearing of 0.1 eV.", "the functionals": "Plane-wave PAW DFT, with a dipole correction and Gaussian smearing of 0.2 eV, extrapolated to none. r²SCAN+rVV10 relaxed the slabs at a cutoff of 570 eV with a Γ-centred 3×3 mesh. rev-vdW-DF2 and vdW-DF2 each relaxed the lowest structure and its references again, with no search of its own (so a looser form may be lower in it) and with the slab scaled to its own lattice, at 510 eV (570 for vdW-DF2). The free adsorbate is in a box, at Γ with 0.01 eV of smearing, relaxed from a conformer that the learned potential OrbMol chose. The DFT code's cutoffs are the middle of a smooth edge, and its single points have its search for lower electronic states. The slab's runs have no spin."}, "known_errors": {"beyond DFT": "This sort of face and adsorbate is unchecked against measurements. Against 16 measured energies of NH₃ and small organic molecules on Cu, Ag, Au and Pt, RPA erred by 0.12 eV (18%) on average, and missed our marks for changes between like cases; r²SCAN+rVV10 erred by 0.22 eV (31%) in the same cases. In tests of convergence alone, a finer mesh or a higher response cutoff moved the RPA by 0.01 eV (1%) on average.", "the functionals": "Against 16 measured energies of NH₃ and small organic molecules on Cu, Ag, Au and Pt, r²SCAN+rVV10 failed our check. It missed them by 0.22 eV on average (31% of their mean), always binding too strongly, and changes between like cases by 0.22 eV (42%). The other methods' errors in the energies were 11% in rev-vdW-DF2, 34% in vdW-DF2 and 55% in RPBE (4 cases). None of those adsorbates had Si. Against the RPA on its own structures, on Cu, Ru, Mo and TiN, r²SCAN+rVV10 bound molecules more strongly by 0.42 eV on average (44%, in 38 cases), and atoms and radicals by 0.45 eV (12%, in 17). rev-vdW-DF2 did so by 21% and 13%. In 70 random cases, two searches that were at least as thorough as this one differed by over 0.05 eV in five (by up to 1.2 eV, or about 50%), and in a sixth only one of them found a minimum with the molecule whole. So a lower structure is missed in a few per cent or more. In 25 cases, 1.3 to 2 times the area moved the energy by 0.02 eV on average (1%), and 0.19 at most. On ten metallic faces two more held layers moved CO's and O's energies by 0.06 eV on average (2%), and by 0.13 at most."}, "notes": ["In r²SCAN+rVV10 the search also met a lower product of a reaction, so the whole adsorbate is at best metastable."], "adsorption_energy_eV": {"RPA": -2.82, "r²SCAN+rVV10": -3.34, "rev-vdW-DF2": -3.0, "vdW-DF2": -1.75}, "agreement": "All the methods agree on the sign.", "structure": {"about": "In Å, from the slab's nearest atom, with z along the outward normal.", "cell_ang": [[10.891, 0.0, 0.0], [-3.63, 10.268, 0.0], [0.0, 0.0, 28.0]], "adsorbate": ["Si 0.67 1.46 1.97", "H 1.70 2.81 1.80", "H -0.27 0.04 1.80", "H 1.21 1.07 3.31", "C -1.91 1.84 3.05", "N -0.81 2.51 2.34", "C -0.53 3.77 3.05", "H -2.81 2.46 2.99", "H -1.65 1.70 4.11", "H -2.12 0.87 2.61", "H -1.40 4.43 2.99", "H -0.31 3.57 4.10", "H 0.32 4.29 2.61"], "nearest_atoms_of_the_slab": ["Mo 0.00 0.00 0.00", "Mo 1.82 2.58 0.00", "Mo -1.00 2.64 0.05", "Mo 0.89 5.17 -0.07", "Mo -2.76 0.02 -0.07", "Mo -1.84 5.18 -0.05", "Mo -3.68 2.59 -0.05", "Mo 2.74 0.00 -0.04", "Mo 4.54 2.57 -0.04", "Mo 0.91 -2.56 -0.04", "Mo -1.82 -2.55 -0.06", "Mo 3.62 5.15 -0.06"]}, "run_times": ["the RPA on PBEsol's orbitals, in the DFT code (77 atoms): 227 s on one H200.", "the RPA on PBEsol's orbitals, in the DFT code (64 atoms): 235 s on one H100.", "the RPA on PBEsol's orbitals, for the free adsorbate, in the DFT code (13 atoms): 30 s on one H200."]}